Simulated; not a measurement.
{"stack_from_the_bottom_up": "Ti-terminated C49 TiSi2(010) | 7 atomic planes of Ta-terminated rock-salt TaN(111) | Ti-terminated C49 TiSi2(010)", "subject": "The electrical resistance and the adhesion of a thin crystalline layer between two conductors, as at the floor of a via in a chip's wiring.", "series": ["Conductors on both sides of 7 atomic planes of Ta-terminated rock-salt TaN(111) (what changes is the conductor, and with it the match of the lattices)", "Liners between two crystals of Ti-terminated C49 TiSi2(010) (what changes is the liner, which is one sheet, a film of about 1 nm, or a few such films)"], "method": {"structure": "Plane-wave PAW r²SCAN in our DFT code, at 0 K, with a smooth cutoff centred on 510 eV and no spin–orbit coupling. The slab has 244 atoms and 101 Å², with vacuum beyond it and a dipole correction. Its crystals share one plane lattice, at which each bulk was relaxed along the normal. Each lead's outer planes keep that bulk's spacing, and the upper ones move as one block. The rest was relaxed with 10 k-points in the plane and 0.2 eV of Gaussian smearing, with spin. The candidate forms were ranked without spin, and only the lowest few were tried with it.", "search": "The learned potentials PET-MAD-XS and PET-MAD proposed forms, in 495 relaxations and short anneals. Those varied each crystal's translation and twin, and the number of each lead's atoms at its face (by whole formula units), which come from or go to its bulk. 2 of 2 independent searches ended within 0.01 J/m² of PET-MAD's lowest. r²SCAN relaxed 3 forms, and the lowest that kept both leads' crystals whole is given, whose start PET-MAD had put 0.02 J/m² over its own. The faces, their terminations and orientation, and the repeat were chosen, and not searched. The interfaces were kept sharp, so mixing and reaction weren't tried. A separate search, which let N move, follows the structure.", "resistance": "Landauer transmission at zero bias between two semi-infinite perfect crystals, from plane-wave PAW DFT in our DFT code, in r²SCAN, PBEsol and LAK (the meta-GGA of Lebeda, Aschebrock and Kümmel), all on one structure. The junction's potential comes from a slab of 532 atoms, with about 15 Å or more of each crystal, k-points that span 38 Å or more, a Gaussian smearing of 0.1 eV and no search for lower electronic states. Each crystal's potential comes from a bulk run of its own. The plane waves fade out smoothly around 510 eV in r²SCAN, 480 eV in PBEsol and 570 eV in LAK. The conductance per area, G, is averaged over the electrons' energies at 300 K, with the atoms at rest, and is summed over 50 inequivalent k-points in r²SCAN, on a fixed mesh of 12×8. With G₁ and G₂ the perfect crystals' ballistic conductances, the specific resistance is 1/G − (1/G₁ + 1/G₂)/2, a formula that takes the arriving electrons' directions to be randomised. 1 fΩ m² is 10⁻¹⁵ Ω m².", "adhesion": "The work of adhesion parts two materials. A bare lead is left with a perfect, pure face, for which any atoms come from or go to its bulk, and a film stays on its other side. The stack has the same layers from both ends, so only its upper side was parted. Each half keeps the stack's plane lattice, and was shaken and relaxed by r²SCAN, with no search for reconstructions. The energies are single points with 18 k-points and 0.15 eV of smearing, extrapolated to none, each with a search for lower electronic states, which tries other magnetic orders in r²SCAN only. PBEsol and RPBE use r²SCAN's structures, scaled evenly to their own mean volume of the two leads."}, "checks_and_errors": {"resistance": "This method missed its lab check. On sharp joins of 27 pairs of elemental metals, the main method differed from the resistances measured in cold, mostly sputtered multilayers by a factor of 1.8 on average, with 16 too high, and several off by over threefold. A magnet counted by a quarter of the sum of its two spins' resistances. Without the 4 pairs that mix most in those samples the mean factor was 1.6. Where two pairs' measurements differ by over 75%, it ordered them rightly 83% of the time. Through a layer of h-BN it was many orders of magnitude under the one measurement, whose transferred sheet may not have been in clean contact. We found no usable measurement for a conducting liner, a residue or a compound's join. As a second code, SIESTA with TBtrans repeated 88 of our smaller junctions in PBEsol, on the same structures and by the same formula. Of those, 53 had a liner or residue, and 81 were drawn at random. It gave no result on 2 more. It hadn't finished 2 more. Our DFT code's whole resistance differed from SIESTA's by a median 1.9%, and by at most 17%.", "adhesion": "Works of adhesion missed our lab check, on 12 similar pairs, nearly all with Cu. Clean cells at 0 K differed from the measurements, most of which were made hot, by 99% of their size on average (10 too high).", "our_tests_of_these_stacks": "In 12 stacks, longer leads with refined k-points moved the resistance by under 4%, but by 9% through graphene. In eight, denser k-points moved the work by under 1%. Relaxing 4 Å more of each lead moved the work by up to 3%, and the resistance by up to 4% in six joins and by 5, 9 and 21% through three crystalline films. In 11 such stacks drawn at random, a search of twice the effort from another seed found a form over 0.01 J/m² lower once, by 0.08 J/m². The match matters more: Mo(001) | TiN(001) | Mo(001) had about three times the resistance and twice the adhesion with Mo[100] along TiN[110], atom for atom, as with their cube axes aligned, at 8:9 cells. ", "limits": "The film has no vacancies or grain boundaries, and its atoms are at rest, so it lacks a real film's own resistivity, and its resistance needn't rise with its thickness. A real liner is often amorphous, off its formula or oxidised. A small repeat has no widely spaced misfit dislocations, and fixes the crystals' orientation and strain. The given work keeps TaN's Ta face ideal, both in the stack and bare, though the bare face is only a local minimum. "}, "layers_in_r²SCAN": {"lower TiSi2": {"crystal": "C49", "axes_of_its_indices_A": [3.5, 13.5, 3.6], "surface_cells": 8, "principal_strains_in_the_plane_percent": [1.4, -1.4], "strain_along_the_normal_percent": 0.0}, "TaN": {"crystal": "rock salt", "surface_cells": 12, "principal_strains_in_the_plane_percent": [2.9, -2.7], "height_from_its_lowest_atom_to_its_highest_A": 8.2, "mean_and_largest_distance_of_an_atom_from_its_crystal's_site_A": [0.27, 0.6], "least_angle_between_its_closest_rows_of_metal_or_Si_atoms_and_those_of_the_crystal_below_deg": 11}, "upper TiSi2": {"crystal": "C49", "axes_of_its_indices_A": [3.5, 13.5, 3.6], "surface_cells": 8, "principal_strains_in_the_plane_percent": [1.4, -1.4], "strain_along_the_normal_percent": 0.0, "least_angle_between_its_closest_rows_of_metal_or_Si_atoms_and_those_of_the_crystal_below_deg": 11}, "atoms_added_to_the_lower_and_the_upper_lead's_perfect_face": [0, 0]}, "resistance": {"by_method": {"r²SCAN": {"specific_resistance_fOhm_m2": 14.5, "conductance_per_fOhm_m2": 0.05279, "perfect_crystal's_ballistic_conductance_per_fOhm_m2": 0.224, "percent_of_channels_reflected": 76.4, "change_in_the_resistance_on_every_other_k_point_percent": 5.5}, "PBEsol": {"specific_resistance_fOhm_m2": 13.8, "conductance_per_fOhm_m2": 0.05535, "perfect_crystal's_ballistic_conductance_per_fOhm_m2": 0.233, "percent_of_channels_reflected": 76.2, "change_in_the_resistance_on_every_other_k_point_percent": 3.6}, "LAK": {"specific_resistance_fOhm_m2": 14.8, "conductance_per_fOhm_m2": 0.05186, "perfect_crystal's_ballistic_conductance_per_fOhm_m2": 0.222, "percent_of_channels_reflected": 76.6, "change_in_the_resistance_on_every_other_k_point_percent": 7.9}}, "range_across_methods_as_percent_of_their_mean": 7.0, "what_it_adds_to_a_via_of_10_by_10_nm_in_r²SCAN_ohm": 145}, "adhesion": {"TaN | upper TiSi2": {"work_of_adhesion_J_m2": {"r²SCAN": 4.08, "PBEsol": 4.34, "RPBE": 3.59}, "work_functions_of_the_parted_faces_in_r²SCAN_eV": {"lower half": 4.86, "upper half": 3.33}}}, "with_copper_for_comparison": {"Cu(111) | 7 atomic planes of Ta-terminated rock-salt TaN(111) | Cu(111)": {"specific_resistance_fOhm_m2": {"r²SCAN": 2.15, "PBEsol": 2.08, "LAK": 2.22}, "least_work_of_adhesion_J_m2": {"r²SCAN": 4.02, "PBEsol": 4.27, "RPBE": 3.26}, "notes": ["These values are for the TaN's ideal Ta face. The lowest form that we found with N moved out from beneath such a face (2 N at the lower face and 2 N at the upper face, where each plane has 9 sites) is 0.63 J/m² lower in r²SCAN (8% of the two interfaces' summed works). Its resistance in fΩ m² is 3.26 in r²SCAN, 3.02 in PBEsol and 3.39 in LAK. Parting that form where it has such N takes 3.08 and 3.06 J/m² in r²SCAN, counted to bare TaN that keeps the moved N, and not to the ideal bare face, which mostly lies higher. That form also has the other twin and another number of atoms at a conductor's face."]}}, "bonds_and_charges_in_r²SCAN": {"lower TiSi2 | TaN": {"spacing_of_the_two_first_layers_A": 2.25, "their_ranges_of_heights_A": [0.51, 0.49], "pairs_of_the_two_materials": {"Si-N": {"shortest_A": 3.31}, "Si-Ta": {"shortest_A": 2.61, "within_3.07_A": {"per_nm2": 13.9, "mean_A": 2.75}}, "Ti-N": {"shortest_A": 3.69}, "Ti-Ta": {"shortest_A": 2.67, "within_3.48_A": {"per_nm2": 23.9, "mean_A": 3.01}}}, "atoms_at_the_interface": {"lower TiSi2": {"Ti": {"atoms": 8, "mean_bader_charge_e": 1.15, "mean_hirshfeld_moment_muB": -0.01}, "Si": {"atoms": 4, "mean_bader_charge_e": -1.02, "mean_hirshfeld_moment_muB": 0.0}}, "TaN": {"Ta": {"atoms": 12, "mean_bader_charge_e": 0.91, "mean_hirshfeld_moment_muB": 0.0}}}}, "TaN | upper TiSi2": {"spacing_of_the_two_first_layers_A": 2.25, "their_ranges_of_heights_A": [0.48, 0.52], "pairs_of_the_two_materials": {"N-Si": {"shortest_A": 3.37}, "N-Ti": {"shortest_A": 3.61}, "Ta-Si": {"shortest_A": 2.63, "within_3.07_A": {"per_nm2": 13.9, "mean_A": 2.75}}, "Ta-Ti": {"shortest_A": 2.67, "within_3.48_A": {"per_nm2": 22.9, "mean_A": 2.99}}}, "atoms_at_the_interface": {"TaN": {"Ta": {"atoms": 12, "mean_bader_charge_e": 0.91, "mean_hirshfeld_moment_muB": 0.0}}, "upper TiSi2": {"Ti": {"atoms": 8, "mean_bader_charge_e": 1.15, "mean_hirshfeld_moment_muB": -0.01}, "Si": {"atoms": 4, "mean_bader_charge_e": -1.02, "mean_hirshfeld_moment_muB": 0.0}}}}, "the leads' deeper relaxed planes": {"lower TiSi2": {"Si": {"atoms": 24, "mean_bader_charge_e": -0.63, "mean_hirshfeld_moment_muB": 0.0}, "Ti": {"atoms": 8, "mean_bader_charge_e": 1.28, "mean_hirshfeld_moment_muB": 0.0}}, "upper TiSi2": {"Si": {"atoms": 24, "mean_bader_charge_e": -0.63, "mean_hirshfeld_moment_muB": 0.0}, "Ti": {"atoms": 8, "mean_bader_charge_e": 1.28, "mean_hirshfeld_moment_muB": 0.0}}}, "net_bader_charge_e_per_nm2": {"lower TiSi2": -0.5, "TaN": 1.0, "upper TiSi2": -0.5}}, "notes": ["These values are for the TaN's ideal Ta face. The lowest form that we found with N moved out from beneath such a face (5 N at the lower face and 5 N at the upper face, where each plane has 12 sites) is 0.53 J/m² lower in r²SCAN (6% of the two interfaces' summed works). Its resistance in fΩ m² is 15.6 in r²SCAN, 14.4 in PBEsol and 16.1 in LAK. Parting that form where it has such N takes 2.78 and 2.69 J/m² in r²SCAN, counted to bare TaN that keeps the moved N, and not to the ideal bare face, which mostly lies higher.", "In r²SCAN, PBEsol and LAK: a crystal's potential in the slab strays from its bulk's by over 0.15 eV somewhere, so the slab may be too short.", "r²SCAN found moments of up to 1.2 μB in the stack, 1.2 μB in the lower half and 1.2 μB in the upper half, counting the slab's far faces.", "RPBE found moments of up to 0.9 μB in the stack, 0.9 μB in the lower half and 0.9 μB in the upper half, counting the slab's far faces.", "PBEsol found moments of up to 0.4 μB in the upper half, counting the slab's far faces."], "structure": {"about": "The relaxed slab. Its first 32 atoms and its next 32 are perfect crystal, which the lower and the upper lead continue.", "cell_A": [[8.045, 0.0, 0.0], [1.9167, 12.5007, 0.0], [0.0, 0.0, 45.0]], "atoms_A": [["Ti", 9.1, 10.157, 9.294], ["Ti", 4.311, 11.719, 9.294], ["Ti", 5.651, 0.781, 9.294], ["Ti", 0.862, 2.344, 9.294], ["Ti", 4.119, 3.906, 9.294], ["Ti", 7.375, 5.469, 9.294], ["Ti", 2.587, 7.032, 9.294], ["Ti", 5.843, 8.594, 9.294], ["Si", 3.449, 9.376, 8.677], ["Si", 6.705, 10.938, 8.677], ["Si", 0.0, 0.0, 8.677], ["Si", 3.256, 1.563, 8.677], ["Si", 6.513, 3.125, 8.677], ["Si", 1.724, 4.688, 8.677], ["Si", 4.981, 6.25, 8.677], ["Si", 8.237, 7.813, 8.677], ["Si", 1.821, 8.594, 7.117], ["Si", 5.077, 10.157, 7.117], ["Si", 8.333, 11.719, 7.117], ["Si", 1.628, 0.781, 7.117], ["Si", 4.885, 2.344, 7.117], ["Si", 8.141, 3.906, 7.117], ["Si", 3.353, 5.469, 7.117], ["Si", 6.609, 7.032, 7.117], ["Ti", 4.215, 7.813, 6.5], ["Ti", 7.471, 9.376, 6.5], ["Ti", 2.683, 10.938, 6.5], ["Ti", 4.023, 0.0, 6.5], ["Ti", 7.279, 1.563, 6.5], ["Ti", 2.49, 3.125, 6.5], ["Ti", 5.747, 4.688, 6.5], ["Ti", 0.958, 6.25, 6.5], ["Ti", 7.688, 3.694, 34.928], ["Ti", 4.432, 2.132, 34.928], ["Ti", 1.176, 0.569, 34.928], ["Ti", 7.881, 11.507, 34.928], ["Ti", 4.624, 9.945, 34.928], ["Ti", 1.368, 8.382, 34.928], ["Ti", 6.156, 6.82, 34.928], ["Ti", 2.9, 5.257, 34.928], ["Si", 2.038, 2.913, 35.545], ["Si", 6.826, 1.351, 35.545], ["Si", 5.486, 12.289, 35.545], ["Si", 2.23, 10.726, 35.545], ["Si", 7.019, 9.163, 35.545], ["Si", 3.762, 7.601, 35.545], ["Si", 8.551, 6.038, 35.545], ["Si", 5.294, 4.476, 35.545], ["Si", 0.409, 2.132, 37.106], ["Si", 5.198, 0.569, 37.106], ["Si", 3.858, 11.507, 37.106], ["Si", 8.647, 9.945, 37.106], ["Si", 5.39, 8.382, 37.106], ["Si", 2.134, 6.82, 37.106], ["Si", 6.922, 5.257, 37.106], ["Si", 3.666, 3.694, 37.106], ["Ti", 2.804, 1.351, 37.722], ["Ti", 9.509, 12.289, 37.722], ["Ti", 6.252, 10.726, 37.722], ["Ti", 2.996, 9.163, 37.722], ["Ti", 7.785, 7.601, 37.722], ["Ti", 4.528, 6.038, 37.722], ["Ti", 1.272, 4.476, 37.722], ["Ti", 6.06, 2.913, 37.722], ["Ti", 8.45, 11.591, 16.031], ["Ti", 1.641, 0.829, 16.033], ["Ti", 4.717, 2.45, 16.014], ["Ti", 7.958, 4.026, 15.992], ["Ti", 3.342, 5.559, 15.908], ["Ti", 6.636, 7.03, 15.894], ["Ti", 1.872, 8.517, 15.923], ["Ti", 5.233, 10.023, 15.966], ["Si", 2.832, 10.922, 16.273], ["Si", 5.968, 12.462, 16.114], ["Si", 7.208, 1.582, 16.024], ["Si", 2.332, 3.264, 16.407], ["Si", 5.661, 4.74, 15.448], ["Si", 0.957, 6.23, 15.385], ["Si", 4.25, 7.81, 15.367], ["Si", 7.566, 9.309, 15.442], ["Si", 9.244, 10.186, 13.993], ["Si", 4.342, 11.689, 14.16], ["Si", 5.639, 0.772, 14.216], ["Si", 0.811, 2.394, 14.162], ["Si", 3.975, 3.883, 13.984], ["Si", 7.337, 5.471, 13.851], ["Si", 2.591, 7.028, 13.832], ["Si", 5.897, 8.584, 13.839], ["Ti", 3.499, 9.375, 13.242], ["Ti", 6.757, 10.936, 13.301], ["Ti", 0.023, 0.032, 13.312], ["Ti", 3.227, 1.532, 13.307], ["Ti", 6.453, 3.123, 13.301], ["Ti", 1.678, 4.693, 13.24], ["Ti", 4.973, 6.239, 13.232], ["Ti", 8.262, 7.823, 13.237], ["Si", 1.832, 8.607, 11.303], ["Si", 5.095, 10.173, 11.323], ["Si", 8.346, 11.73, 11.349], ["Si", 1.626, 0.781, 11.349], ["Si", 4.869, 2.331, 11.349], ["Si", 8.124, 3.889, 11.325], ["Si", 3.344, 5.456, 11.303], ["Si", 6.611, 7.029, 11.293], ["Si", 2.696, 10.955, 11.297], ["Si", 4.026, 0.004, 11.315], ["Si", 7.271, 1.559, 11.316], ["Si", 2.475, 3.11, 11.296], ["Si", 5.736, 4.672, 11.267], ["Si", 0.958, 6.246, 11.254], ["Si", 4.219, 7.817, 11.256], ["Si", 7.485, 9.39, 11.271], ["Ta", 1.218, 6.479, 18.054], ["Ta", 6.408, 5.353, 18.161], ["Ta", 3.577, 4.407, 18.478], ["Ta", 0.772, 3.369, 18.502], ["Ta", 6.016, 2.361, 18.39], ["Ta", 3.132, 1.385, 18.344], ["Ta", 0.215, 0.256, 18.344], ["Ta", 7.281, 11.835, 18.446], ["Ta", 4.476, 10.833, 18.397], ["Ta", 1.683, 9.738, 18.369], ["Ta", 6.934, 8.705, 18.116], ["Ta", 4.117, 7.507, 18.009], ["N", 8.625, 8.171, 19.367], ["N", 5.8, 7.371, 19.496], ["N", 2.86, 6.429, 19.497], ["N", 8.065, 5.343, 19.555], ["N", 5.363, 4.035, 19.598], ["N", 2.491, 2.871, 19.688], ["N", 7.745, 1.939, 19.663], ["N", 4.847, 1.152, 19.775], ["N", 1.926, 0.167, 19.725], ["N", 9.016, 11.609, 19.729], ["N", 6.27, 10.315, 19.575], ["N", 3.49, 9.13, 19.296], ["Ta", 2.264, 8.073, 20.77], ["Ta", 7.506, 7.107, 20.866], ["Ta", 4.669, 5.879, 20.604], ["Ta", 1.881, 4.848, 20.632], ["Ta", 7.102, 3.784, 20.787], ["Ta", 4.084, 2.904, 21.021], ["Ta", 1.279, 1.84, 21.147], ["Ta", 6.608, 0.862, 21.134], ["Ta", 5.633, 12.118, 20.739], ["Ta", 2.83, 10.992, 20.763], ["Ta", 8.102, 9.951, 20.751], ["Ta", 5.013, 9.127, 20.786], ["N", 1.569, 10.086, 22.268], ["N", 6.789, 8.957, 22.123], ["N", 4.092, 7.546, 21.932], ["N", 1.245, 6.474, 21.839], ["N", 6.36, 5.524, 21.96], ["N", 3.526, 4.751, 22.141], ["N", 0.668, 3.795, 22.205], ["N", 5.875, 2.693, 22.241], ["N", 3.148, 1.292, 22.174], ["N", 0.397, 0.093, 21.978], ["N", 7.386, 11.781, 22.048], ["N", 4.578, 10.892, 22.152], ["Ta", 3.39, 9.373, 23.154], ["Ta", 8.634, 8.398, 23.207], ["Ta", 5.892, 7.341, 23.211], ["Ta", 2.779, 6.565, 23.338], ["Ta", 8.079, 5.529, 23.388], ["Ta", 5.245, 4.384, 23.546], ["Ta", 2.428, 3.208, 23.319], ["Ta", 7.631, 2.238, 23.482], ["Ta", 4.918, 1.087, 23.444], ["Ta", 1.806, 0.343, 23.604], ["Ta", 9.093, 11.748, 23.522], ["Ta", 6.285, 10.71, 23.518], ["N", 2.921, 11.071, 24.427], ["N", 8.072, 10.057, 24.484], ["N", 5.155, 9.097, 24.491], ["N", 2.224, 8.237, 24.631], ["N", 7.434, 7.332, 24.68], ["N", 4.549, 6.264, 24.474], ["N", 1.755, 5.051, 24.579], ["N", 7.076, 3.98, 24.651], ["N", 4.185, 2.848, 24.674], ["N", 1.292, 2.079, 24.857], ["N", 6.454, 1.221, 24.962], ["N", 3.628, -0.01, 24.77], ["Ta", 4.559, 10.893, 25.814], ["Ta", 1.738, 9.978, 25.801], ["Ta", 6.865, 8.99, 25.926], ["Ta", 3.976, 7.804, 25.87], ["Ta", 1.092, 6.851, 25.871], ["Ta", 6.316, 5.835, 25.732], ["Ta", 3.527, 4.803, 25.755], ["Ta", 0.683, 3.861, 26.096], ["Ta", 5.822, 2.828, 26.21], ["Ta", 3.0, 1.713, 26.174], ["Ta", 0.157, 0.679, 26.069], ["Ta", 7.362, 12.042, 25.885], ["Ti", 7.104, 5.154, 28.251], ["Ti", 3.661, 3.623, 28.299], ["Ti", 0.358, 2.155, 28.341], ["Ti", 5.108, 0.673, 28.307], ["Ti", 3.707, 11.664, 28.219], ["Ti", 8.526, 10.002, 28.222], ["Ti", 5.417, 8.335, 28.203], ["Ti", 2.356, 6.706, 28.23], ["Si", 1.353, 4.438, 28.798], ["Si", 6.043, 2.952, 28.866], ["Si", 2.74, 1.381, 28.84], ["Si", 9.388, 12.338, 28.666], ["Si", 6.123, 10.77, 28.014], ["Si", 2.995, 9.21, 28.037], ["Si", 7.894, 7.548, 28.249], ["Si", 4.724, 5.911, 27.821], ["Si", 7.721, 3.698, 30.39], ["Si", 4.407, 2.139, 30.392], ["Si", 1.102, 0.572, 30.356], ["Si", 7.742, 11.487, 30.22], ["Si", 4.568, 9.97, 30.036], ["Si", 1.432, 8.389, 30.02], ["Si", 6.205, 6.771, 30.09], ["Si", 3.045, 5.276, 30.256], ["Ti", 2.037, 2.922, 30.992], ["Ti", 6.793, 1.337, 30.977], ["Ti", 5.428, 12.287, 30.96], ["Ti", 2.172, 10.736, 30.916], ["Ti", 7.005, 9.134, 30.907], ["Ti", 3.809, 7.621, 30.931], ["Ti", 8.614, 6.046, 30.928], ["Ti", 5.338, 4.47, 30.992], ["Si", 0.403, 2.13, 32.927], ["Si", 5.183, 0.556, 32.914], ["Si", 3.839, 11.492, 32.894], ["Si", 8.635, 9.935, 32.874], ["Si", 5.399, 8.385, 32.874], ["Si", 2.153, 6.832, 32.877], ["Si", 6.941, 5.276, 32.903], ["Si", 3.671, 3.706, 32.923], ["Si", 1.282, 4.491, 32.956], ["Si", 6.058, 2.917, 32.969], ["Si", 2.796, 1.344, 32.963], ["Si", 9.493, 12.274, 32.947], ["Si", 6.239, 10.712, 32.917], ["Si", 2.996, 9.161, 32.907], ["Si", 7.797, 7.606, 32.908], ["Si", 4.545, 6.053, 32.936]]}, "forms_with_N_moved_into_an_interface": {"method": "A separate search moved N from the plane just beneath either Ta face into the interface, and left vacancies. An N counts as moved if it ends beyond the outer Ta plane's mean height. In 405 relaxations, the learned potentials PET-MAD-XS and PET-MAD varied how many moved, their places and the crystals' translation. r²SCAN relaxed their lowest form for 4 counts of moved N. The share between the two faces is the potentials' choice, and an energy covers both. N wasn't taken from deeper planes or dissolved in a neighbour, so a lower form may well exist, and no barrier was calculated. The single points, transmissions and partings are made as for the given form, and the last two only where this one is lower.", "r²SCAN_energy_over_the_lowest_ideal_form_on_the_relaxations'_k_points_J_m2": {"1 N at the lower face and 0 at the upper": 0.06, "4 N at the lower face and 5 at the upper": -0.46, "5 N at the lower face and 5 at the upper": -0.53, "5 N at the lower face and 6 at the upper": -0.48}, "the_lowest": {"form": "At lower TiSi2 | TaN, 5 N, for a plane's 12, lie 0.9 to 1.1 Å beyond the mean height of the TaN's outer Ta plane, and 1.9 to 2.1 Å from the nearest atom (Ti) of the other material. At TaN | upper TiSi2, 5 N, for a plane's 12, lie 1.0 to 1.2 Å beyond the mean height of the TaN's outer Ta plane, and 1.9 to 2.2 Å from the nearest atom (Si or Ti) of the other material.", "single_point_energy_over_the_given_form_J_m2": {"r²SCAN": -0.53, "PBEsol": -0.31, "RPBE": -0.53}, "specific_resistance_fOhm_m2": {"r²SCAN": 15.6, "PBEsol": 14.4, "LAK": 16.1}, "work_of_adhesion_with_the_moved_N_left_on_the_TaN_J_m2": {"lower TiSi2 | TaN": {"r²SCAN": 2.78, "PBEsol": 3.1, "RPBE": 2.29}, "TaN | upper TiSi2": {"r²SCAN": 2.69, "PBEsol": 3.04, "RPBE": 2.2}}, "notes": ["Its work is counted to a bare face that keeps that N, whereas the given form's is counted to the ideal one. So it can be the smaller though this stack is lower, and a cut that takes the N from the TaN wasn't tried.", "The TaN's distortion and the other material's face can change too, so the changes in energy and resistance needn't be the moved N's alone.", "r²SCAN gives this form or the given one moments, in separate searches, so part of their difference may be one of magnetic state.", "In r²SCAN, PBEsol and LAK: a crystal's potential in the slab strays from its bulk's by over 0.15 eV somewhere, so the slab may be too short."], "structure": {"about": "The relaxed slab. Its first 32 atoms and its next 32 are perfect crystal, which the lower and the upper lead continue.", "cell_A": [[8.045, 0.0, 0.0], [1.9167, 12.5007, 0.0], [0.0, 0.0, 45.0]], "atoms_A": [["Ti", 9.1, 10.157, 9.294], ["Ti", 4.311, 11.719, 9.294], ["Ti", 5.651, 0.781, 9.294], ["Ti", 0.862, 2.344, 9.294], ["Ti", 4.119, 3.906, 9.294], ["Ti", 7.375, 5.469, 9.294], ["Ti", 2.587, 7.032, 9.294], ["Ti", 5.843, 8.594, 9.294], ["Si", 3.449, 9.376, 8.677], ["Si", 6.705, 10.938, 8.677], ["Si", 0.0, 0.0, 8.677], ["Si", 3.256, 1.563, 8.677], ["Si", 6.513, 3.125, 8.677], ["Si", 1.724, 4.688, 8.677], ["Si", 4.981, 6.25, 8.677], ["Si", 8.237, 7.813, 8.677], ["Si", 1.821, 8.594, 7.117], ["Si", 5.077, 10.157, 7.117], ["Si", 8.333, 11.719, 7.117], ["Si", 1.628, 0.781, 7.117], ["Si", 4.885, 2.344, 7.117], ["Si", 8.141, 3.906, 7.117], ["Si", 3.353, 5.469, 7.117], ["Si", 6.609, 7.032, 7.117], ["Ti", 4.215, 7.813, 6.5], ["Ti", 7.471, 9.376, 6.5], ["Ti", 2.683, 10.938, 6.5], ["Ti", 4.023, 0.0, 6.5], ["Ti", 7.279, 1.563, 6.5], ["Ti", 2.49, 3.125, 6.5], ["Ti", 5.747, 4.688, 6.5], ["Ti", 0.958, 6.25, 6.5], ["Ti", 5.619, 10.872, 35.47], ["Ti", 2.362, 9.31, 35.47], ["Ti", 7.151, 7.747, 35.47], ["Ti", 3.894, 6.185, 35.47], ["Ti", 8.683, 4.622, 35.47], ["Ti", 5.426, 3.059, 35.47], ["Ti", 2.17, 1.497, 35.47], ["Ti", 8.875, 12.435, 35.47], ["Si", 8.013, 10.091, 36.087], ["Si", 4.756, 8.529, 36.087], ["Si", 1.5, 6.966, 36.087], ["Si", 6.288, 5.403, 36.087], ["Si", 3.032, 3.841, 36.087], ["Si", 7.821, 2.278, 36.087], ["Si", 4.564, 0.716, 36.087], ["Si", 3.224, 11.654, 36.087], ["Si", 6.385, 9.31, 37.648], ["Si", 3.128, 7.747, 37.648], ["Si", 7.917, 6.185, 37.648], ["Si", 4.66, 4.622, 37.648], ["Si", 1.404, 3.059, 37.648], ["Si", 6.192, 1.497, 37.648], ["Si", 4.853, 12.435, 37.648], ["Si", 9.641, 10.872, 37.648], ["Ti", 8.779, 8.529, 38.264], ["Ti", 5.522, 6.966, 38.264], ["Ti", 2.266, 5.403, 38.264], ["Ti", 7.055, 3.841, 38.264], ["Ti", 3.798, 2.278, 38.264], ["Ti", 0.542, 0.716, 38.264], ["Ti", 7.247, 11.654, 38.264], ["Ti", 3.99, 10.091, 38.264], ["Ti", 8.249, 11.635, 16.025], ["Ti", 1.374, 0.85, 16.15], ["Ti", 4.784, 2.462, 16.019], ["Ti", 8.191, 3.876, 16.154], ["Ti", 3.395, 5.433, 16.095], ["Ti", 6.786, 6.991, 16.069], ["Ti", 1.834, 8.483, 16.021], ["Ti", 5.197, 10.175, 15.933], ["Si", 2.68, 10.92, 15.428], ["Si", 3.946, 0.14, 16.594], ["Si", 6.988, 1.499, 16.627], ["Si", 2.465, 3.141, 15.44], ["Si", 5.803, 4.684, 15.609], ["Si", 1.048, 6.135, 15.477], ["Si", 4.308, 7.741, 15.471], ["Si", 7.488, 9.36, 15.25], ["Si", 9.144, 10.144, 13.806], ["Si", 4.415, 11.834, 14.112], ["Si", 5.63, 0.815, 14.185], ["Si", 0.705, 2.304, 14.114], ["Si", 4.139, 3.966, 13.949], ["Si", 7.39, 5.427, 13.971], ["Si", 2.634, 6.993, 13.906], ["Si", 5.854, 8.56, 13.798], ["Ti", 3.476, 9.379, 13.277], ["Ti", 6.723, 10.96, 13.252], ["Ti", 0.006, -0.01, 13.273], ["Ti", 3.224, 1.626, 13.268], ["Ti", 6.481, 3.138, 13.262], ["Ti", 1.712, 4.668, 13.278], ["Ti", 5.011, 6.244, 13.27], ["Ti", 8.271, 7.768, 13.248], ["Si", 1.837, 8.594, 11.303], ["Si", 5.08, 10.174, 11.314], ["Si", 8.33, 11.734, 11.319], ["Si", 1.623, 0.792, 11.339], ["Si", 4.881, 2.339, 11.327], ["Si", 8.133, 3.889, 11.32], ["Si", 3.362, 5.464, 11.309], ["Si", 6.627, 7.022, 11.295], ["Si", 2.694, 10.955, 11.284], ["Si", 4.019, 0.021, 11.296], ["Si", 7.271, 1.559, 11.296], ["Si", 2.484, 3.123, 11.276], ["Si", 5.754, 4.678, 11.269], ["Si", 0.967, 6.232, 11.262], ["Si", 4.223, 7.813, 11.264], ["Si", 7.478, 9.377, 11.264], ["Ta", 2.898, 3.741, 18.524], ["Ta", 8.13, 2.705, 18.718], ["Ta", 5.285, 1.689, 18.646], ["Ta", 2.439, 0.732, 18.706], ["Ta", 9.525, 12.163, 18.717], ["Ta", 6.628, 11.164, 18.642], ["Ta", 3.823, 10.077, 18.827], ["Ta", 8.982, 9.068, 18.781], ["Ta", 6.17, 7.992, 18.702], ["Ta", 3.325, 6.952, 18.574], ["Ta", 8.554, 5.912, 18.478], ["Ta", 5.77, 4.783, 18.332], ["N", 2.259, 5.526, 19.757], ["N", 7.454, 4.584, 19.791], ["N", 4.684, 3.502, 19.828], ["N", 1.732, 2.382, 17.546], ["N", 6.972, 1.364, 19.997], ["N", 4.171, 0.352, 20.006], ["N", 3.254, 11.854, 19.968], ["N", 8.471, 10.707, 17.722], ["N", 5.503, 9.643, 17.761], ["N", 2.694, 8.742, 17.768], ["N", 7.96, 7.77, 17.585], ["N", 5.101, 6.517, 19.778], ["Ta", 3.985, 5.23, 20.974], ["Ta", 1.228, 4.026, 20.958], ["Ta", 6.433, 3.151, 21.076], ["Ta", 3.394, 2.152, 21.013], ["Ta", 0.791, 1.136, 21.088], ["Ta", 7.895, 12.269, 21.023], ["Ta", 5.016, 11.328, 21.118], ["Ta", 2.023, 10.395, 21.147], ["Ta", 7.277, 9.351, 21.107], ["Ta", 4.428, 8.444, 21.067], ["Ta", 1.636, 7.391, 21.035], ["Ta", 6.988, 6.4, 20.959], ["N", 3.395, 6.873, 22.292], ["N", 8.585, 5.857, 22.27], ["N", 5.74, 4.915, 22.258], ["N", 2.98, 3.862, 22.356], ["N", 8.11, 2.76, 22.342], ["N", 5.248, 1.733, 22.309], ["N", 2.428, 0.696, 22.411], ["N", 9.559, 12.181, 22.457], ["N", 6.706, 11.084, 22.454], ["N", 3.792, 10.027, 22.442], ["N", 9.1, 9.056, 22.465], ["N", 6.233, 7.975, 22.401], ["Ta", 5.089, 6.738, 23.658], ["Ta", 2.208, 5.562, 23.641], ["Ta", 7.456, 4.438, 23.632], ["Ta", 4.791, 3.454, 23.686], ["Ta", 1.731, 2.621, 23.711], ["Ta", 6.929, 1.552, 23.706], ["Ta", 4.047, 0.171, 23.742], ["Ta", 3.357, 11.705, 23.771], ["Ta", 8.408, 10.764, 23.717], ["Ta", 5.517, 9.735, 23.815], ["Ta", 2.816, 8.554, 23.822], ["Ta", 8.146, 7.601, 23.654], ["N", 4.59, 8.217, 27.338], ["N", 1.691, 7.091, 27.188], ["N", 6.875, 6.275, 24.783], ["N", 4.056, 5.169, 24.813], ["N", 1.057, 4.238, 27.115], ["N", 6.288, 3.193, 27.151], ["N", 3.488, 2.097, 24.765], ["N", 0.695, 1.03, 24.773], ["N", 5.93, -0.002, 24.863], ["N", 4.998, 11.475, 27.076], ["N", 2.077, 10.321, 24.963], ["N", 7.425, 9.369, 24.934], ["Ta", 6.223, 7.98, 26.0], ["Ta", 3.449, 6.84, 26.061], ["Ta", 8.669, 5.851, 25.935], ["Ta", 5.807, 4.858, 26.038], ["Ta", 2.86, 3.787, 26.095], ["Ta", 8.078, 2.695, 26.149], ["Ta", 5.259, 1.838, 25.973], ["Ta", 2.426, 0.694, 26.099], ["Ta", 9.567, 12.143, 26.101], ["Ta", 6.757, 11.152, 26.207], ["Ta", 3.798, 10.038, 26.298], ["Ta", 9.05, 8.917, 26.346], ["Ti", 4.809, 12.311, 28.83], ["Ti", 9.583, 10.859, 28.623], ["Ti", 6.176, 9.214, 28.667], ["Ti", 2.957, 7.854, 28.679], ["Ti", 8.023, 6.247, 28.598], ["Ti", 4.632, 4.333, 28.61], ["Ti", 1.445, 3.163, 28.739], ["Ti", 6.27, 1.587, 28.607], ["Si", 7.229, 11.647, 29.276], ["Si", 3.862, 10.112, 29.478], ["Si", 8.62, 8.631, 29.328], ["Si", 5.451, 6.64, 28.117], ["Si", 2.327, 5.381, 29.455], ["Si", 7.089, 3.903, 29.449], ["Si", 3.652, 2.055, 28.078], ["Si", 0.621, 0.808, 28.143], ["Si", 5.62, 10.845, 30.877], ["Si", 2.257, 9.327, 30.921], ["Si", 6.972, 7.657, 30.657], ["Si", 4.136, 6.276, 30.527], ["Si", 8.711, 4.653, 30.983], ["Si", 5.329, 2.967, 30.699], ["Si", 2.194, 1.517, 30.658], ["Si", 7.081, -0.012, 30.614], ["Ti", 7.973, 10.091, 31.475], ["Ti", 4.706, 8.537, 31.513], ["Ti", 1.483, 6.993, 31.472], ["Ti", 6.298, 5.359, 31.528], ["Ti", 3.054, 3.857, 31.496], ["Ti", 7.815, 2.293, 31.495], ["Ti", 4.592, 0.676, 31.499], ["Ti", 3.224, 11.66, 31.525], ["Si", 6.37, 9.3, 33.448], ["Si", 3.121, 7.743, 33.446], ["Si", 7.915, 6.19, 33.453], ["Si", 4.658, 4.616, 33.442], ["Si", 1.416, 3.056, 33.44], ["Si", 6.192, 1.49, 33.428], ["Si", 4.85, 12.448, 33.448], ["Si", 9.631, 10.886, 33.445], ["Si", 7.246, 11.656, 33.48], ["Si", 3.977, 10.096, 33.501], ["Si", 8.76, 8.529, 33.484], ["Si", 5.517, 6.956, 33.49], ["Si", 2.279, 5.41, 33.481], ["Si", 7.051, 3.83, 33.499], ["Si", 3.799, 2.272, 33.467], ["Si", 0.539, 0.726, 33.48]]}}}, "run_times": ["r²SCAN relaxation of a bulk crystal, in our DFT code, 2 runs (6 atoms): 44 to 77 s each on 16 vCPUs (Intel Xeon, Intel Xeon Platinum 8488C).", "r²SCAN relaxation of a bulk crystal, in our DFT code (2 atoms): 6 s on 8 vCPUs (AMD EPYC).", "r²SCAN relaxation of the bulk crystals on their common plane lattice, in our DFT code (6 atoms): 213 s on 16 vCPUs (Intel Xeon).", "search for the stack's forms with the learned potentials PET-MAD-XS and PET-MAD, 2 runs (244 atoms): 2,039 to 2,390 s each on 16 vCPUs (Intel Xeon).", "r²SCAN relaxation of the stack, in our DFT code, 3 runs (244 atoms): 3,134 to 17,227 s each on 32 vCPUs (Intel Xeon).", "r²SCAN single point, in our DFT code, 13 runs (80 to 244 atoms): 75 to 442 s each on one H100.", "r²SCAN relaxation of the stack, in our DFT code, 6 runs (244 atoms): 68 to 194 s each on one H100.", "r²SCAN relaxation of one of the parted halves, in our DFT code, 11 runs (80 to 164 atoms): 15 to 56 s each on one H100.", "PBEsol relaxation of a bulk crystal, in our DFT code, 2 runs (6 atoms): 38 to 42 s each on 16 vCPUs (Intel Xeon, Intel Xeon 6975P-C).", "PBEsol single point, in our DFT code, 8 runs (80 to 244 atoms): 23 to 364 s each on one H100.", "RPBE relaxation of a bulk crystal, in our DFT code, 2 runs (6 atoms): 53 to 88 s each on 16 vCPUs (Intel Xeon).", "RPBE single point, in our DFT code, 8 runs (80 to 244 atoms): 18 to 71 s each on one H100.", "r²SCAN relaxation of one of the parted halves, in our DFT code (80 atoms): 294 s on 16 vCPUs (Intel Xeon).", "r²SCAN single point, in our DFT code, 3 runs (80 atoms): 2,555 to 3,881 s each on 16 vCPUs (Intel Xeon).", "r²SCAN transmission in our DFT code, 2 runs (532 atoms): 413 to 414 s each on one H100.", "PBEsol transmission in our DFT code, 3 runs (532 atoms): 333 to 3,603 s each on one H100.", "LAK transmission in our DFT code, 2 runs (532 atoms): 457 to 510 s each on one H100.", "transmission in our DFT code, with no result as it passed its time limit: 7,204 s on one H100.", "LAK transmission in our DFT code, in which at least one calculation stopped for want of memory: 183 s on 32 vCPUs (Intel Xeon).", "search for forms with N moved into an interface with the learned potentials PET-MAD-XS and PET-MAD (244 atoms): 1,638 s on 16 vCPUs (Intel Xeon)."]}